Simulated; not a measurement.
{"series": "The open step along [11-2] on Cu(111)", "what_changes": "the terraces' width", "about": "These values are gathered from the members' own records, and the series may have further members that aren't given here. A pair of members is compared in the methods that have both. The methods disagree on it if two put it in opposite orders, each by more than any stated margin, and it's otherwise too close to tell if one is within that margin. Signs are counted likewise. A percentage is null where the mean size is within the margin. Agreement between methods doesn't show that they're right.", "quantities": [{"quantity": "the step's energy, in meV/Å", "methods_and_checks": ["Single points in VASP on PBEsol's structures, each stretched to the method's own bulk lattice, at 0 K and with no reconstruction. The slabs are about 18 Å thick, with 0.3 eV of smearing. The method missed our check against 13 measured step energies: r²SCAN+rVV10 was within 20% on Cu, Ag, Pt and Pb, but far off on TiN(111) and Nb(110). Its dipoles were 28% and 76% under two measured ones."], "members": [{"member": "5.0 Å, on (132)", "r²SCAN+rVV10": 149.2, "PBEsol": 144.6, "RPBE": 105.6, "LDA": 155.5}, {"member": "7.6 Å, on (243)", "r²SCAN+rVV10": 145.9, "PBEsol": 141.7, "RPBE": 102.9, "LDA": 153.4}, {"member": "10.1 Å, on (354)", "r²SCAN+rVV10": 146.0, "PBEsol": 141.5, "RPBE": 103.0, "LDA": 152.4}, {"member": "12.6 Å, on (465)", "r²SCAN+rVV10": 146.1, "PBEsol": 140.8, "RPBE": 102.9, "LDA": 151.4}], "agreement": {"margin": 3.0, "all methods": {"on_each_member's_sign": {"agree": 4, "disagree": 0}, "on_each_pair's_order": {"agree": 0, "disagree": 0, "too_close_to_tell": 6}}, "PBEsol against r²SCAN+rVV10": {"on_each_member's_sign": {"agree": 4, "disagree": 0}, "on_each_pair's_order": {"agree": 2, "disagree": 0, "too_close_to_tell": 4}, "mean_difference": -4.65, "mean_absolute_difference_as_percent_of_the_mean_size": 3.2, "mean_absolute_difference_in_changes_between_members_as_percent_of_their_mean_size": null}, "RPBE against r²SCAN+rVV10": {"on_each_member's_sign": {"agree": 4, "disagree": 0}, "on_each_pair's_order": {"agree": 0, "disagree": 0, "too_close_to_tell": 6}, "mean_difference": -43.2, "mean_absolute_difference_as_percent_of_the_mean_size": 29.4, "mean_absolute_difference_in_changes_between_members_as_percent_of_their_mean_size": null}, "LDA against r²SCAN+rVV10": {"on_each_member's_sign": {"agree": 4, "disagree": 0}, "on_each_pair's_order": {"agree": 2, "disagree": 0, "too_close_to_tell": 4}, "mean_difference": 6.38, "mean_absolute_difference_as_percent_of_the_mean_size": 4.3, "mean_absolute_difference_in_changes_between_members_as_percent_of_their_mean_size": null}}}, {"quantity": "the step's dipole, in debye for each period", "methods_and_checks": ["Single points in VASP on PBEsol's structures, each stretched to the method's own bulk lattice, at 0 K and with no reconstruction. The slabs are about 18 Å thick, with 0.3 eV of smearing. The method missed our check against 13 measured step energies: r²SCAN+rVV10 was within 20% on Cu, Ag, Pt and Pb, but far off on TiN(111) and Nb(110). Its dipoles were 28% and 76% under two measured ones."], "members": [{"member": "5.0 Å, on (132)", "r²SCAN+rVV10": 0.268, "PBEsol": 0.255, "RPBE": 0.233, "LDA": 0.244}, {"member": "7.6 Å, on (243)", "r²SCAN+rVV10": 0.315, "PBEsol": 0.295, "RPBE": 0.271, "LDA": 0.287}, {"member": "10.1 Å, on (354)", "r²SCAN+rVV10": 0.296, "PBEsol": 0.278, "RPBE": 0.26, "LDA": 0.267}, {"member": "12.6 Å, on (465)", "PBEsol": 0.275, "RPBE": 0.257, "LDA": 0.263}], "agreement": {"margin": 0.02, "all methods": {"on_each_member's_sign": {"agree": 4, "disagree": 0}, "on_each_pair's_order": {"agree": 2, "disagree": 0, "too_close_to_tell": 4}}, "RPBE against PBEsol": {"on_each_member's_sign": {"agree": 4, "disagree": 0}, "on_each_pair's_order": {"agree": 2, "disagree": 0, "too_close_to_tell": 4}, "mean_difference": -0.0205, "mean_absolute_difference_as_percent_of_the_mean_size": 7.4, "mean_absolute_difference_in_changes_between_members_as_percent_of_their_mean_size": 17.9}, "LDA against PBEsol": {"on_each_member's_sign": {"agree": 4, "disagree": 0}, "on_each_pair's_order": {"agree": 2, "disagree": 0, "too_close_to_tell": 4}, "mean_difference": -0.0105, "mean_absolute_difference_as_percent_of_the_mean_size": 3.8, "mean_absolute_difference_in_changes_between_members_as_percent_of_their_mean_size": 9.8}, "r²SCAN+rVV10 against PBEsol": {"on_each_member's_sign": {"agree": 3, "disagree": 0}, "on_each_pair's_order": {"agree": 2, "disagree": 0, "too_close_to_tell": 1}, "mean_difference": 0.017, "mean_absolute_difference_as_percent_of_the_mean_size": 6.2, "mean_absolute_difference_in_changes_between_members_as_percent_of_their_mean_size": 17.5}}}]}